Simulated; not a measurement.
{"material": "amorphous In₅₇Sn₄₃ oxide", "family": "amorphous oxide semiconductors", "design": {"base": "In", "second": "Sn", "second_percent": 43, "third": null, "third_percent": 0, "fourth": null, "fourth_percent": 0}, "nominal_atomic_percent": {"In": 20.99, "O": 63.17, "Sn": 15.84}, "method": "One cell of this glass, which learned potentials quenched from the melt and DFT then relaxed. One cell's values scatter about the glass's. Springs kept the hot anions from pairing. So fast a quench leaves more disorder than a real glass has, and the composition may really crystallise or unmix. VASP then calculated the cells in r²SCAN+rVV10 at one k-point, without spin. A cell counts as relaxed if no force is over 0.15 eV/Å. A learned potential proposes how the ions follow a strain or a field, and directions in which it slides are pinned. That can leave one cell's modulus a fifth too high. The moduli are Voigt's averages, an upper bound. Neighbours are counted within 1.32 times the cation's usual distance to its three nearest anions, and their means are over the cations. The mean bond length averages each kind of bond's median. The formation energy is from the elements' crystals and molecules, whose runs had their own cutoff and k-meshes, with no correction. The electrons' responses are plain r²SCAN's. ε∞ is from our DFT code, by perturbation theory on a 3×3×3 mesh, with the cells as VASP had relaxed them. The ions' part of κ is VASP's, with Born charges from a finite field at one k-point. The spectrum is VASP's, of independent electrons on a 3×3×3 mesh, with the empty bands raised by HSE06's shift. Tauc's line is fitted where α is 30,000 to 200,000 per cm, and no gap is given where it ends well below the cells' lowest transitions. The index is at 633 nm, from our DFT code's ε∞, with that spectrum's dispersion.", "check_against_measurements": {"summary": "Against measurements on dense films and bulk glasses of oxides and oxynitrides, this method's mean error, and its root-mean-square error in a change, were: density 1% low and 5% (45 cases); Young's modulus 18% low and 21% (29 cases); index 1% high and 3% (34 cases); dielectric constant κ 3% low and 37% (76 cases); Tauc gap 13% low and 23% (31 cases, and 1 with no value). Over amorphous materials of all sorts, they were 1% high and 2% for 50 bond lengths, and 1% high and 13% for 53 coordination numbers. No formation energy or thermal conductivity was compared. Those cases had ε∞ from VASP's finite field at one k-point, so the index and κ with our DFT code's ε∞ haven't been compared with measurements.", "properties": {"density": {"bar": "met", "least_change_taken_as_resolved": "12%"}, "Young's modulus": {"bar": "missed, with an error in a change of 21% (23% among films), against a bar of 11% and 64% for predicting no change", "least_change_taken_as_resolved": "26%"}, "refractive index": {"bar": "missed, with an error in a change of 4.1% among films, against a bar of 3.5% and 19% for predicting no change", "least_change_taken_as_resolved": "7%"}, "dielectric constant κ": {"bar": "missed, with an error in a change of 37% (45% among films), against a bar of 15% and 90% for predicting no change", "least_change_taken_as_resolved": "57%"}, "mean bond length": {"bar": "missed, with an error in a change of 2.7% among films, against a bar of 2% and 22% for predicting no change", "least_change_taken_as_resolved": "4%"}, "mean coordination number": {"bar": "missed, with an error in a change of 13% (15% among films), against a bar of 10% and 69% for predicting no change", "least_change_taken_as_resolved": "17%"}}}, "atoms_in_the_cell": {"In": 22, "O": 65, "Sn": 16}, "density_g_per_cm3": 6.852, "youngs_modulus_gpa": 120.313, "mean_coordination": 5.816, "mean_bond_length_angstrom": 2.125, "formation_energy_ev_per_atom": -1.775, "static_dielectric_constant": 17.327, "refractive_index": 2.193, "tauc_gap_ev": 1.928, "bulk_modulus_gpa": 119.881, "shear_modulus_gpa": 45.138, "electronic_dielectric_constant": 4.52, "hse06_gap_between_levels_at_gamma_ev": 1.708, "failures": [], "structure_from_the_learned_potential": {"cubic_cell_side_angstrom": 11.001, "positions_angstrom": {"In": [[4.117, 1.657, 2.904], [0.317, 6.558, 3.312], [5.965, 6.355, 0.841], [0.634, 5.405, 10.268], [1.773, 2.736, 8.752], [4.231, 5.053, 8.903], [9.332, 2.468, 10.239], [10.179, 1.248, 7.253], [10.594, 8.44, 8.822], [7.784, 3.882, 6.945], [2.488, 10.663, 7.792], [7.914, 9.279, 6.786], [0.999, 2.902, 1.744], [4.122, 7.556, 3.079], [3.2, 5.121, 1.077], [6.19, 2.932, 0.451], [1.09, 1.495, 4.686], [6.267, 10.194, 2.471], [4.275, 0.094, 10.435], [0.659, 0.101, 10.427], [7.912, 6.135, 9.329], [7.469, 9.11, 10.255]], "O": [[7.63, 5.648, 2.657], [2.357, 6.024, 2.99], [1.275, 1.342, 6.849], [6.829, 0.007, 6.683], [6.612, 6.226, 4.988], [10.9, 1.704, 9.186], [3.157, 9.32, 6.331], [3.656, 6.632, 7.585], [5.924, 8.528, 6.937], [4.937, 0.435, 1.375], [10.024, 1.568, 4.105], [2.715, 6.045, 10.119], [0.026, 5.354, 1.573], [7.342, 4.789, 0.092], [7.92, 9.633, 1.172], [3.534, 9.357, 9.375], [10.0, 9.756, 10.569], [10.081, 5.494, 4.821], [6.221, 10.518, 9.515], [9.213, 3.379, 2.301], [1.736, 3.669, 10.943], [10.07, 10.253, 2.72], [0.739, 7.943, 4.85], [6.366, 7.337, 10.086], [9.985, 3.262, 6.347], [4.765, 0.909, 4.774], [6.115, 2.69, 7.077], [3.486, 3.447, 7.791], [6.193, 5.419, 7.865], [7.691, 3.663, 4.849], [5.811, 2.943, 2.5], [9.74, 10.416, 6.368], [0.735, 3.547, 3.767], [0.672, 10.101, 8.511], [7.475, 0.634, 3.252], [8.994, 7.036, 0.183], [7.94, 1.702, 0.499], [5.337, 1.97, 9.82], [2.505, 0.967, 9.619], [8.311, 2.022, 8.345], [6.188, 9.247, 4.403], [4.939, 5.588, 2.555], [1.112, 10.442, 4.482], [4.674, 4.23, 5.068], [3.825, 7.38, 0.977], [2.811, 2.585, 4.981], [1.708, 5.435, 5.752], [6.19, 7.957, 2.284], [10.654, 1.453, 0.917], [4.367, 0.607, 7.34], [0.737, 4.498, 8.357], [3.63, 9.539, 3.187], [0.659, 7.541, 10.367], [8.537, 8.302, 8.548], [3.042, 3.492, 2.426], [4.833, 4.595, 10.871], [8.757, 8.32, 5.174], [9.733, 4.482, 10.372], [2.031, 1.058, 2.594], [0.75, 8.338, 2.048], [9.39, 7.567, 2.872], [0.514, 7.149, 7.401], [2.129, 9.996, 0.54], [8.971, 5.443, 7.669], [3.888, 7.01, 5.061]], "Sn": [[4.348, 2.424, 6.235], [1.822, 10.009, 2.576], [9.816, 8.708, 1.271], [6.413, 1.12, 8.323], [9.048, 1.116, 2.25], [7.55, 7.515, 3.743], [10.846, 5.267, 6.752], [2.598, 8.108, 10.586], [5.333, 6.697, 6.48], [6.225, 4.495, 3.717], [5.069, 10.155, 5.835], [9.661, 3.565, 4.283], [2.235, 7.431, 6.229], [2.69, 4.472, 4.258], [10.363, 9.48, 4.655], [9.039, 5.179, 1.21]]}}, "structure_relaxed_by_dft": {"cubic_cell_side_angstrom": 10.982, "positions_angstrom": {"In": [[4.111, 1.652, 2.896], [0.315, 6.55, 3.311], [5.949, 6.337, 0.833], [0.63, 5.406, 10.244], [1.767, 2.729, 8.737], [4.225, 5.039, 8.894], [9.31, 2.465, 10.23], [10.16, 1.248, 7.246], [10.568, 8.428, 8.806], [7.775, 3.866, 6.935], [2.481, 10.649, 7.769], [7.899, 9.251, 6.778], [0.989, 2.894, 1.737], [4.122, 7.551, 3.074], [3.183, 5.11, 1.078], [6.169, 2.918, 0.453], [1.088, 1.497, 4.681], [6.248, 10.175, 2.465], [4.269, 0.094, 10.406], [0.66, 0.107, 10.413], [7.887, 6.128, 9.293], [7.459, 9.088, 10.246]], "O": [[7.619, 5.632, 2.651], [2.352, 6.023, 2.978], [1.277, 1.342, 6.838], [6.825, 0.003, 6.666], [6.606, 6.219, 4.978], [10.876, 1.704, 9.173], [3.149, 9.304, 6.307], [3.642, 6.615, 7.581], [5.911, 8.505, 6.931], [4.935, 0.443, 1.36], [10.0, 1.556, 4.098], [2.706, 6.04, 10.1], [0.031, 5.349, 1.562], [7.328, 4.774, 0.079], [7.916, 9.634, 1.179], [3.529, 9.336, 9.336], [9.973, 9.748, 10.544], [10.053, 5.49, 4.811], [6.213, 10.492, 9.498], [9.199, 3.375, 2.289], [1.728, 3.659, 10.915], [10.048, 10.225, 2.728], [0.735, 7.932, 4.857], [6.343, 7.326, 10.06], [9.972, 3.254, 6.337], [4.745, 0.902, 4.769], [6.106, 2.684, 7.06], [3.476, 3.444, 7.775], [6.188, 5.402, 7.852], [7.682, 3.655, 4.84], [5.8, 2.937, 2.502], [9.734, 10.385, 6.383], [0.729, 3.549, 3.755], [0.677, 10.08, 8.501], [7.45, 0.628, 3.269], [8.974, 7.033, 0.171], [7.914, 1.687, 0.504], [5.327, 1.967, 9.796], [2.503, 0.969, 9.608], [8.294, 2.008, 8.336], [6.167, 9.21, 4.391], [4.923, 5.579, 2.56], [1.127, 10.427, 4.48], [4.671, 4.231, 5.069], [3.833, 7.387, 0.971], [2.799, 2.59, 4.982], [1.701, 5.426, 5.737], [6.19, 7.943, 2.264], [10.633, 1.438, 0.921], [4.363, 0.606, 7.335], [0.734, 4.489, 8.34], [3.641, 9.542, 3.18], [0.649, 7.543, 10.365], [8.514, 8.272, 8.534], [3.037, 3.484, 2.424], [4.819, 4.582, 10.857], [8.745, 8.311, 5.153], [9.717, 4.48, 10.346], [2.023, 1.062, 2.584], [0.76, 8.329, 2.051], [9.371, 7.524, 2.842], [0.517, 7.135, 7.404], [2.138, 9.978, 0.54], [8.955, 5.445, 7.638], [3.879, 6.992, 5.05]], "Sn": [[4.339, 2.421, 6.227], [1.828, 10.0, 2.575], [9.809, 8.693, 1.265], [6.4, 1.113, 8.304], [9.015, 1.097, 2.248], [7.542, 7.501, 3.731], [10.826, 5.259, 6.738], [2.597, 8.098, 10.563], [5.324, 6.677, 6.471], [6.219, 4.486, 3.712], [5.061, 10.134, 5.825], [9.646, 3.559, 4.271], [2.233, 7.415, 6.227], [2.696, 4.474, 4.249], [10.357, 9.474, 4.664], [9.024, 5.179, 1.202]]}}, "run_times": ["melt and quench on the learned potential PET-MAD-S 1.6 (98 atoms): 10,364 s on 4 vCPUs (Intel Xeon).", "r²SCAN response to a field in our DFT code, 4 runs (98 to 103 atoms): 29 to 44 s each on one H100."]}